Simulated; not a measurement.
{"formula": "NaBr", "space_group": "Fm-3m", "property": "a structure, formation energy and energy above competing phases from up to four learned potentials", "method": {"name": "a look by learned potentials, starting from the crystal as relaxed in r²SCAN+rVV10", "program": "UPET 0.3.1; MACE 0.3.16; ASE 3.30", "run_in": "the learned potential PET-MAD", "as_run": ["Learned potentials relaxed the crystal again, with its symmetry kept, so the structure and all values here come from their relaxations and not from DFT's. They give no moments and no gap. This is PET-MAD's structure."], "in_general": "Up to four learned potentials, and not DFT, relax the crystal, its elements and its likeliest competing phases: PET-MAD 1.6 and PET-OMATPES, which learned r²SCAN, and PET-OMat and MACE-MPA-0, which learned PBE. The first that suits it gives the values. None has dispersion or tells magnetic orders apart. For nine in ten dense, nonmagnetic crystals, volume was within 1% of r²SCAN's, and energy above competing phases within 25 meV per atom. ASE relaxes each structure, and our own scripts compare their energies. A gas is taken as a solid, with a fixed correction to r²SCAN's gas in the potentials that learned that functional."}, "notes": ["potential | learned from | space group | volume (Å³ per atom) | formation energy (eV per atom) | height above the lowest mixture (meV per atom)", "Fixed settings of the potentials' relaxations of a crystal and its competing phases, unless a run says otherwise: BFGS moves the atoms and the cell together, in steps of up to 0.15 Å, until the forces are under 0.003 eV/Å or ten energies in a row lie within 0.04 meV per atom. It stops after 300 steps, or fewer in a cell of over 20 atoms, and has then settled only if its energy moved by under 2 meV per atom in the last fifth of those steps."], "values": {"volume_in_a_learned_potential_at_its_own_relaxed_structure_in_Å³_per_atom": 26.32, "formation_energy_in_a_learned_potential_at_its_own_relaxed_structures_in_eV_per_atom": -1.809, "energy_above_competing_phases_in_a_learned_potential_at_its_own_relaxed_structures_in_meV_per_atom": -441}, "structure": {"cell": {"a": 5.897}, "sites": [["Na", "4a", 0, 0, 0], ["Br", "4b", 0.5, 0.5, 0.5]], "relaxed_in": "r²SCAN+rVV10", "starting_structure": "a measured one from the Crystallography Open Database"}, "notes_on_the_results": {"notes": ["Learned potentials relaxed the crystal again, with its symmetry kept, so the structure and all values here come from their relaxations and not from DFT's. They give no moments and no gap. This is PET-MAD's structure.", "Relaxed NaBr: space group Fm-3m, 2 atoms in the primitive cell, 26.32 Å³ per atom, 3.25 g/cm³", "{\"group\": \"Fm-3m\", \"cell\": {\"a\": 5.949}, \"sites\": [[\"Na\", \"4a\", 0, 0, 0], [\"Br\", \"4b\", 0.5, 0.5, 0.5]]}", "Neighbours: Na has 6 Br at 2.97 Å [NaBr₆ octahedron]. Br has 6 Na at 2.97 Å.", "PET-MAD | r²SCAN | Fm-3m | 26.32 | −1.809 | −441", "PET-OMATPES | r²SCAN | Fm-3m | 25.96 | −1.819 | −448", "PET-OMat | PBE | Fm-3m | 27.44 | −1.587 | −390", "MACE-MPA-0 | PBE | Fm-3m | 27.56 | −1.584 | −385", "Each potential's energies are on its own scale. It relaxed the elements too, and the listed phases that were likeliest to compete: 3 compounds of other formulas. In PET-MAD the energy above these competing phases is −441 meV per atom, which is the height above the mixture.", "In PET-MAD and MACE-MPA-0, the lowest mixture is 78% Na₄Br₃ (from Alexandria, space group R-3m) and 22% NaBr₃ (structure by analogy, space group Pnma), by atoms. In PET-OMATPES and PET-OMat, it is 78% Na₄Br₃ (from Alexandria, space group R-3m) and 22% NaBr₃ (from OQMD, space group R-3m), by atoms.", "Relaxing the crystal took 2 steps in PET-MAD, 2 steps in PET-OMATPES (from PET-MAD's result), 2 steps in PET-OMat and 3 steps in MACE-MPA-0."]}, "run_times": {"this_calculation": ["The learned potentials MACE-MPA-0, PET-MAD, PET-OMat and PET-OMATPES, relaxation in each, 8 runs: from 12 s (2 atoms) to 46 s (16 atoms) on 4 vCPUs, summing to 3.1 min."]}}